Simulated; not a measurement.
{"formula": "CaCuGe3", "space_group": "I4mm", "property": "Bader charges", "method": {"name": "r²SCAN, with Bader's analysis of the density", "program": "our DFT code", "known_error": "In our tests on over 100 crystals, our DFT code's and VASP's mean charges of an element differed by 0.01 e in the median, and by about 0.3 e at most, in perchlorates, where our DFT code's match a calculation with all the electrons."}, "notes": ["Sites are numbered by element in the order of the structure's list, and are given only where an element's atoms differ by 0.05 e or more.", "A Bader charge is not an oxidation state: in a salt it's usually smaller, and in an alloy it also counts how the atoms share the space.", "Our own script averages the atoms' charges, and gives any maximum of the density on a bond between two like atoms of a non-metal or metalloid to those atoms.", "Electrons between the atoms, as in an electride, count as an atom's unless the density has a maximum there."], "caution": "The crystal's structure or ground state is in some doubt; see the notes after the results.", "structure": {"cell": {"a": 4.385, "c": 9.901}, "sites": [["Ca", "2a", 0, 0, 0], ["Cu", "2a", 0, 0, 0.358], ["Ge", "2a", 0, 0, 0.5971], ["Ge", "4b", 0, 0.5, 0.2465]], "relaxed_in": "r²SCAN", "starting_structure": "a calculated one from the Open Quantum Materials Database"}, "values": {"mean_charges_e": {"Ca": 1.43, "Cu": -0.28, "Ge": -0.38}, "charges_of_unlike_sites_e": {"Ge1": -0.49, "Ge2": -0.33}, "mean_basin_volumes_Å3": {"Ca": 14.3, "Cu": 16.0, "Ge": 21.6}}, "ground_state": {"method": "r²SCAN", "program": "our DFT code", "energy_above_hull_meV_per_atom": 94, "magnetic_order": "none"}, "notes_on_the_results": {"notes": ["The remaining notes are on the crystal's structure and ground state.", "Another structure of this formula, one from Alexandria in space group P2/m, lies 33 meV per atom below the crystal."]}, "run_times": {"this_property": ["Our DFT code, r²SCAN single point with Bader charges (5 atoms, 972 k-points): 29 s on 4 vCPUs (Intel Xeon)."]}}